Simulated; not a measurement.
{"formula": "Ba3PdO", "space_group": "C2/c", "property": "band gap", "method": {"name": "HSE06, without phonons or spin–orbit coupling", "program": "dft", "known_error": "In our tests HSE06 closed several narrow gaps, of up to 0.3 eV, and an optical one of 0.75 eV. A zero can also be false where the real crystal has a lower symmetry."}, "notes": ["The calculation keeps the crystal's symmetry, so it could miss a gap that needs orbitals or charges to order, or atoms to pair."], "structure": {"cell": {"a": 14.685, "b": 12.622, "c": 8.091, "beta": 108.17}, "sites": [["Ba", "8f", 0.122, 0.1114, 0.1407], ["Ba", "8f", 0.1259, 0.2387, 0.6157], ["Ba", "8f", 0.14, 0.4664, 0.0033], ["Pd", "4e", 0, 0.3363, 0.25], ["Pd", "4e", 0, 0.9294, 0.25], ["O", "8f", 0.1993, 0.4014, 0.7567]], "relaxed_in": "r²SCAN+rVV10", "starting_structure": "a calculated one from the Alexandria database"}, "values": {"band_gap_eV": 0.0}, "ground_state": {"method": "r²SCAN+rVV10", "program": "dft", "energy_above_hull_meV_per_atom": 92, "band_gap_eV": 0.0, "magnetic_order": "none"}, "run_times": {"this_property": ["HSE06 single point with band energies (20 atoms, 18 k-points, bands at 11 k-points): 95 s on 32 vCPUs (Intel Xeon).", "HSE06 single point (20 atoms, 18 k-points): 28 s on 32 vCPUs (Intel Xeon).", "Together these used 66 vCPU-minutes."]}}